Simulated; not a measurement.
{"formula": "Cs2PtTeSe", "space_group": "Imm2", "property": "electric field gradients and quadrupole couplings", "method": {"name": "r²SCAN+rVV10", "program": "dft", "known_error": "In our tests on 74 crystals, 83 quadrupole couplings of various elements lay typically 10% from the measured ones, and within 25% four times in five, though small ones can be far off."}, "notes": ["The gradients are for atoms at rest. Vzz is the tensor's principal value of largest size. A coupling is the size of eQVzz/h, for the isotope's tabulated quadrupole moment Q (Stone, IAEA, INDC(NDS)-0833, 2021).", "Spin–orbit coupling is left out, which can move the gradients at and beside Pt and Te. In our tests it moved some heavy elements' by next to nothing, and Bi's in Bi₂Se₃ by over half.", "The remaining notes are on the crystal's structure and ground state.", "Without spin–orbit coupling, a narrow gap in r²SCAN+rVV10 of a compound of Sb, Te, Hg or Tl can be too wide as well as too narrow."], "structure": {"cell": {"a": 3.926, "b": 10.944, "c": 8.034}, "sites": [["Cs", "4d", 0, 0.196, 0], ["Pt", "2a", 0, 0, 0.474], ["Te", "2b", 0, 0.5, 0.1912], ["Se", "2b", 0, 0.5, 0.7754]], "relaxed_in": "r²SCAN+rVV10", "starting_structure": "a calculated one from the Open Quantum Materials Database"}, "values": {"sites": {"Cs": {"Vzz_1e21_V_per_m2": 7.77, "asymmetry": 0.79, "Vzz_axis": "along a (towards a neighbouring Cs)", "isotope": "133Cs", "quadrupole_coupling_size_MHz": 0.645, "highest_NQR_line_MHz": 0.129}, "Pt": {"Vzz_1e21_V_per_m2": null}, "Te": {"Vzz_1e21_V_per_m2": -36.4, "asymmetry": 0.38}, "Se": {"Vzz_1e21_V_per_m2": -22.4, "asymmetry": 0.41}}}, "ground_state": {"method": "r²SCAN+rVV10", "program": "dft", "energy_above_hull_meV_per_atom": 15, "magnetic_order": "none"}, "notes_on_the_results": {"notes": ["In 10²¹ V/m², Vzz comes out as −7.8 (asymmetry 0.75) at Pt. That isn't given as a value, since it's what is left of large parts that cancel, on which our codes have disagreed."]}, "run_times": {"this_property": ["r²SCAN+rVV10 single point with electric field gradients (5 atoms, 288 k-points): 23 s on 4 vCPUs (Intel Xeon)."]}}